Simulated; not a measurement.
{"formula": "Ca2Zn2Ge", "space_group": "C2/m", "property": "plasma frequency and Fermi velocity", "method": {"name": "r²SCAN", "program": "The DFT code and BoltzTraP2 26.3.1", "known_error": "In our tests on 28 metals, its plasma frequencies missed the measured ones by 13% in the median and were mostly too high, most of all in the magnets Fe and FeSn, at 1.7 and 2.6 times the measured."}, "notes": ["BoltzTraP2 interpolated the bands from 707 irreducible k-points. The sums over the Fermi surface are at 300 K, without spin–orbit coupling. The plasma frequency is Drude's, unscreened. All electrons are taken to have one mean free path λ, which isn't calculated. Correlations that make electrons heavier are left out."], "values": {"plasma_frequency_eV": 2.79, "rms_fermi_velocity_1e5_m_per_s": 4.8, "resistivity_times_mean_free_path_1e-16_ohm_m2": 32.0, "lowest_plasma_frequency_eV": 1.88, "highest_plasma_frequency_eV": 3.54, "resistivity_times_mean_free_path_along_best_axis_1e-16_ohm_m2": 20.7, "resistivity_times_mean_free_path_along_worst_axis_1e-16_ohm_m2": 64.6}, "structure": {"cell": {"a": 10.601, "b": 4.345, "c": 10.961, "beta": 116.6}, "sites": [["Ca", "4i", 0.0214, 0, 0.3424], ["Ca", "4i", 0.1972, 0, 0.112], ["Zn", "4i", 0.3587, 0, 0.4455], ["Zn", "4i", 0.4927, 0, 0.113], ["Ge", "4i", 0.2763, 0, 0.6657]], "relaxed_in": "r²SCAN", "starting_structure": "a calculated one from the Alexandria database"}, "ground_state": {"method": "r²SCAN", "program": "dft", "energy_above_hull_meV_per_atom": 61, "magnetic_order": "none"}, "notes_on_the_results": {"notes": ["The plasma frequency is 3.54 eV along b, 2.69 at 13° from the normal to the ab plane and 1.88 at 13° from a, with a root mean square of 2.79. On their own k-mesh, these sums have 0.29 states per eV and atom at the Fermi level.", "The resistivity times λ is 20.7 × 10⁻¹⁶ Ω m² along b, 33.2 at 14° from the normal to the ab plane and 64.6 at 14° from a, with a harmonic mean of 32.0."]}, "run_times": {"this_property": ["r²SCAN single point with band energies, 5 runs (10 atoms, 240 k-points): from 10 s (bands at 112 k-points) to 34 s (bands at 707 k-points) on 16 vCPUs (AMD EPYC), summing to 1.7 min.", "BoltzTraP2, band interpolation and Boltzmann transport, 3 runs (10 atoms, 5 bands): from 2 s (112 irreducible k-points) to 4 s (707 irreducible k-points) on 4 vCPUs (AMD EPYC), summing to 9 s.", "Together these used 27 vCPU-minutes."]}}